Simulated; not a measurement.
{"formula": "Fe2Ni6Ge", "space_group": "C2/m", "property": "magnetic ground state among collinear orders", "method": {"name": "r²SCAN", "program": "dft", "known_error": "On metals of V to Ni other than oxides and halides in our tests, it told rightly whether a magnet has a net moment or is an antiferromagnet in 82 of 96, made strong magnets' net moments 14% too large on average, and gave moments to 13 of 22 that have no magnetic order. Its competing phases and elements may have used any of our builds. Put on one zero, their energies agreed within 0.13 meV per atom in nine of ten, but about one magnetic run in fifty ended in another state."}, "notes": ["The moments are spins alone, and a site's is that within a sphere whose radius is about 0.4 of its atom's shortest bond.", "A label such as Ni1 counts that element's sites, in the structure's order.", "Moments that are too large can reverse the polarisation's sign, as they do in iron.", "r²SCAN puts the magnetic metals Cr, Fe and Co too low in energy beside many of their compounds, so one that has been made can seem unstable, most of all where that element is among its competing phases.", "In our tests r²SCAN made most magnetic metals' net moments too large, a few by over half. A weak moment can be several times too large, and even a large one may not be real."], "caution": "Some of these results are doubtful; see the notes after them.", "structure": {"cell": {"a": 7.772, "b": 3.605, "c": 7.457, "beta": 106.12}, "sites": [["Fe", "4i", 0.3187, 0, 0.7611], ["Ni", "4i", 0.0041, 0, 0.3318], ["Ni", "4i", 0.336, 0, 0.4469], ["Ni", "4i", 0.3393, 0, 0.1085], ["Ge", "2a", 0, 0, 0]], "relaxed_in": "r²SCAN", "starting_structure": "a calculated one from the Alexandria database"}, "values": {"magnetic_order": "ferromagnetic", "kind_of_order_is_decided_in_this_method": true, "net_moment_μB_per_formula_unit": 9.56, "magnetisation_T": 1.11, "site_moments_μB": {"Fe": 3.04, "Ni1": 0.67, "Ni2": 0.78, "Ni3": 0.56}, "spin_polarisation_at_fermi_level_percent": -54, "list_of_orders": [{"order": "parallel spins", "energy_meV_per_magnetic_atom": 0}, {"order": "spins opposed in none of the Fe–Fe pairs at 3.61 Å, all at 3.88 Å, none at 4.15 Å and none at 4.28 Å", "energy_meV_per_magnetic_atom": 16.9}, {"order": "spins opposed in half of the Fe–Fe pairs at 3.61 Å, none at 3.88 Å, 1/4 at 4.15 Å and 1/4 at 4.28 Å", "energy_meV_per_magnetic_atom": 37}, {"order": "spins opposed in none of the Fe–Fe pairs at 3.61 Å, none at 3.88 Å, all at 4.15 Å and none at 4.28 Å", "energy_meV_per_magnetic_atom": 40}, {"order": "spins opposed in all of the Fe–Fe pairs at 3.61 Å, none at 3.88 Å, half at 4.15 Å and half at 4.28 Å", "energy_meV_per_magnetic_atom": 75}]}, "ground_state": {"method": "r²SCAN", "program": "dft", "energy_above_hull_meV_per_atom": 61}, "notes_on_the_results": {"notes": ["By their coarse meshes of k-points, the list's energies can be several meV off.", "The polarisation is averaged over about 0.1 eV, and is negative since it favours the minority spin.", "This is the lowest state found from 15 collinear starts. The list's distances and energies, per Fe or Ni atom, are from rougher runs with fewer k-points, on the structure relaxed from parallel spins. With the two compared states relaxed and with the full k-points, the best other state lies 13.9 meV per Fe or Ni atom higher. The list leaves out further states, from +53 up."]}}